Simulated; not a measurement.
{"formula": "PbMn2SnO8", "space_group": "Cmmm", "property": "magnetic ground state among collinear orders", "method": {"name": "r²SCAN+U (U = 1.7 eV on Mn)", "program": "dft", "known_error": "On oxides and halides with a U in our tests, it told rightly whether a magnet has a net moment or is an antiferromagnet in 158 of 184, missed measured ordered moments by 0.3 μB on average, and gave an order to 10 of 11 that really have none. Its competing phases and elements may have used any of our builds. Put on one zero, their energies agreed within 0.13 meV per atom in nine of ten, but about one magnetic run in fifty ended in another state."}, "notes": ["The moments are spins alone, and a site's is that within a sphere whose radius is about 0.4 of its atom's shortest bond.", "A label such as O1 counts that element's sites, in the structure's order.", "The values with spin–orbit coupling rest on a further run, with no atom moved and the spins started along c. All the others leave it out.", "In our tests on oxides, the gap in r²SCAN with a U missed measured ones by 0.5 eV on average, and was about as often too wide as too narrow."], "caution": "Some of these results are doubtful; see the notes after them.", "values": {"magnetic_order": "antiferromagnetic", "kind_of_order_is_decided_in_this_method": true, "net_moment_μB_per_formula_unit": 0.0, "site_moments_μB": {"Mn": [2.67, -2.67], "O1": [0.05, -0.05], "O2": [0.04, -0.04]}, "with_spin_orbit": {"sizes_of_spin_moments_μB": {"Mn": 2.67}}, "without_it_on_the_same_k_points": {"sizes_of_spin_moments_μB": {"Mn": 2.67}}, "list_of_orders": [{"order": "the ground state's order (spins opposed in none of the Mn–Mn pairs at 3.06 Å, none at 3.16 Å and half at 4.64 Å)", "energy_meV_per_magnetic_atom": -3.6}, {"order": "spins opposed in none of the Mn–Mn pairs at 3.06 Å, none at 3.16 Å and all at 4.64 Å", "energy_meV_per_magnetic_atom": -1.8}, {"order": "parallel spins", "energy_meV_per_magnetic_atom": 0}, {"order": "spins opposed in none of the Mn–Mn pairs at 3.06 Å, all at 3.16 Å and half at 4.64 Å", "energy_meV_per_magnetic_atom": 1.7}, {"order": "spins opposed in all of the Mn–Mn pairs at 3.06 Å, none at 3.16 Å and half at 4.64 Å", "energy_meV_per_magnetic_atom": 5.9}]}, "structure": {"cell": {"a": 6.503, "b": 6.615, "c": 6.215}, "sites": [["Pb", "2a", 0, 0, 0], ["Mn", "4l", 0, 0.5, 0.2541], ["Sn", "2d", 0, 0, 0.5], ["O", "4i", 0, 0.3263, 0], ["O", "4j", 0, 0.3183, 0.5], ["O", "8o", 0.2103, 0, 0.2603]], "relaxed_in": "r²SCAN+U (U = 1.7 eV on Mn)", "starting_structure": "a calculated one from the Open Quantum Materials Database"}, "ground_state": {"method": "r²SCAN+U", "program": "dft", "energy_above_hull_meV_per_atom": 97}, "notes_on_the_results": {"notes": ["By their coarse meshes of k-points, the list's energies can be several meV off.", "Spins are parallel out to 3.16 Å, and opposed in half of the Mn–Mn pairs at 4.64 Å and in half at 5.56 Å. The spins form alternating (110) layers, 4.6 Å apart.", "This is the lowest state found from 18 collinear starts. The list's distances and energies, per Mn, are from rougher runs with fewer k-points, on the structure relaxed from parallel spins. With the full k-points, and relaxed only where that promised a gain, this state lies 3.6 meV per Mn below parallel spins. Relaxing this order promised next to no gain, so its structure is the one to which the parallel start relaxed. The list leaves out further states, from +3.0 up. In the list, the state at 0 is a metal."]}}